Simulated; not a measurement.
{"formula": "SrSc2Ni9", "space_group": "R-3m", "property": "Bader charges", "method": {"name": "r²SCAN, with Bader's analysis of the density", "program": "our DFT code", "known_error": "In our tests on over 100 crystals, our DFT code's and VASP's mean charges of an element differed by 0.01 e in the median, and by about 0.3 e at most, in perchlorates, where our DFT code's match a calculation with all the electrons."}, "notes": ["Sites are numbered by element in the order of the structure's list, and are given only where an element's atoms differ by 0.05 e or more.", "A Bader charge is not an oxidation state: in a salt it's usually smaller, and in an alloy it also counts how the atoms share the space.", "Our own script averages the atoms' charges, and gives any maximum of the density on a bond between two like atoms of a non-metal or metalloid to those atoms.", "Electrons between the atoms, as in an electride, count as an atom's unless the density has a maximum there."], "caution": "The crystal's structure or ground state is in some doubt; see the notes after the results.", "structure": {"cell": {"a": 4.906, "c": 23.543}, "sites": [["Sr", "3a", 0, 0, 0], ["Sc", "6c", 0, 0, 0.1418], ["Ni", "3b", 0, 0, 0.5], ["Ni", "6c", 0, 0, 0.3331], ["Ni", "18h", 0.1647, 0.8353, 0.2479]], "relaxed_in": "r²SCAN", "starting_structure": "a calculated one from the Alexandria database"}, "values": {"mean_charges_e": {"Sr": 1.24, "Sc": 1.55, "Ni": -0.48}, "charges_of_unlike_sites_e": {"Ni1": -0.62, "Ni2": -0.24, "Ni3": -0.54}, "mean_basin_volumes_Å3": {"Sr": 15.4, "Sc": 10.8, "Ni": 14.1}}, "ground_state": {"method": "r²SCAN", "program": "our DFT code", "energy_above_hull_meV_per_atom": 37, "magnetic_order": "ferromagnetic"}, "notes_on_the_results": {"notes": ["The remaining notes are on the crystal's structure and ground state.", "DFT often gives a metal weak moments that the real one lacks, so this one's may not be real."]}, "run_times": {"this_property": ["Our DFT code, r²SCAN single point with Bader charges (12 atoms, 784 k-points, spin-polarised): 39 s on 16 vCPUs (AMD EPYC)."]}}